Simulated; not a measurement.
{"formula": "La2Mg4FeRh", "space_group": "Amm2", "property": "magnetic ground state among collinear orders", "method": {"name": "r²SCAN", "program": "dft", "known_error": "On metals of V to Ni other than oxides and halides in our tests, it told rightly whether a magnet has a net moment or is an antiferromagnet in 82 of 96, made strong magnets' net moments 14% too large on average, and gave moments to 13 of 22 that have no magnetic order. Its competing phases and elements may have used any of our builds. Put on one zero, their energies agreed within 0.13 meV per atom in nine of ten, but about one magnetic run in fifty ended in another state."}, "notes": ["The moments are spins alone, and a site's is that within a sphere whose radius is about 0.4 of its atom's shortest bond.", "A label such as La1 counts that element's sites, in the structure's order.", "r²SCAN puts the magnetic metals Cr, Fe and Co too low in energy beside many of their compounds, so one that has been made can seem unstable, most of all where that element is among its competing phases.", "Plain r²SCAN's moments in the antiferromagnetic metals that we tested were about right where the measured ones are large, but 1 to 2 μB too high where those are about 2 μB or less. Plain r²SCAN also gives moments, small or large, to many metals that have no magnetic order."], "caution": "Some of these results are doubtful; see the notes after them.", "values": {"magnetic_order": "antiferromagnetic", "kind_of_order_is_decided_in_this_method": true, "net_moment_μB_per_formula_unit": 0.0, "site_moments_μB": {"La1": [0.15, -0.15], "Fe": [2.75, -2.75]}, "list_of_orders": [{"order": "the ground state's order (spins opposed in none of the Fe–Fe pairs at 4.39 Å, none at 5.57 Å and all at 8.33 Å)", "energy_meV_per_magnetic_atom": -13.5}, {"order": "parallel spins", "energy_meV_per_magnetic_atom": 0}, {"order": "spins opposed in none of the Fe–Fe pairs at 4.39 Å, all at 5.57 Å and none at 8.33 Å", "energy_meV_per_magnetic_atom": 77}, {"order": "spins opposed in all of the Fe–Fe pairs at 4.39 Å, half at 5.57 Å and all at 8.33 Å", "energy_meV_per_magnetic_atom": 77}]}, "structure": {"cell": {"a": 8.333, "b": 4.391, "c": 10.234}, "sites": [["La", "2a", 0, 0, 0], ["La", "2b", 0.5, 0, 0.1078], ["Mg", "4c", 0.1988, 0, 0.7133], ["Mg", "4c", 0.3082, 0, 0.3968], ["Fe", "2a", 0, 0, 0.2739], ["Rh", "2b", 0.5, 0, 0.848]], "relaxed_in": "r²SCAN", "starting_structure": "a calculated one from the Open Quantum Materials Database"}, "ground_state": {"method": "r²SCAN", "program": "dft", "energy_above_hull_meV_per_atom": 122}, "notes_on_the_results": {"notes": ["By their coarse meshes of k-points, the list's energies can be several meV off.", "Spins are parallel out to 5.57 Å, and opposed in 1/3 of the Fe–Fe pairs at 8.34 Å and in none at 8.78 Å. The spins form alternating (100) layers, 8.3 Å apart.", "This is the lowest state found from seven collinear starts. The list's distances and energies, per Fe, are from rougher runs with fewer k-points, on the structure relaxed from parallel spins. With the full k-points, and relaxed only where that promised a gain, this state lies 7.4 meV per Fe below parallel spins. Relaxing this order promised next to no gain, so its structure is the one to which the parallel start relaxed. The list leaves out further states, from +82 up."]}}